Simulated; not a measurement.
{"formula": "Y3Ni4Zn7", "space_group": "C2/m", "property": "electric field gradients and quadrupole couplings", "method": {"name": "r²SCAN", "program": "our DFT code", "known_error": "In our tests on 74 crystals, 83 quadrupole couplings of various elements lay typically 10% from the measured ones, and within 25% four times in five, though small ones can be far off."}, "notes": ["The gradients are for atoms at rest. Vzz is the tensor's principal value of largest size. A coupling is the size of eQVzz/h, for the isotope's tabulated quadrupole moment Q (Stone, IAEA, INDC(NDS)-0833, 2021). A site's number counts its element's sites in the structure's order."], "caution": "Some of these results are doubtful; see the notes after them.", "values": {"sites": {"Y1": {"Vzz_1e21_V_per_m2": 4.2, "asymmetry": 0.33}, "Y2": {"Vzz_1e21_V_per_m2": 6.12, "asymmetry": 0.94}, "Ni1": {"Vzz_1e21_V_per_m2": 4.44, "asymmetry": 0.99, "isotope": "61Ni", "quadrupole_coupling_size_MHz": 17.4, "highest_NQR_line_MHz": 10.0}, "Ni2": {"Vzz_1e21_V_per_m2": -1.99, "asymmetry": 0.09, "isotope": "61Ni", "quadrupole_coupling_size_MHz": 7.8, "highest_NQR_line_MHz": 3.91}, "Zn1": {"Vzz_1e21_V_per_m2": -5.75, "asymmetry": 0.09, "Vzz_axis": "towards a neighbouring Ni", "isotope": "67Zn", "quadrupole_coupling_size_MHz": 17.0, "highest_NQR_line_MHz": 5.08}, "Zn2": {"Vzz_1e21_V_per_m2": -2.59, "asymmetry": 0.73, "Vzz_axis": "along b", "isotope": "67Zn", "quadrupole_coupling_size_MHz": 7.63, "highest_NQR_line_MHz": 2.11}, "Zn3": {"Vzz_1e21_V_per_m2": -3.83, "asymmetry": 0.92, "Vzz_axis": "at 32° to its shortest bond (to Ni)", "isotope": "67Zn", "quadrupole_coupling_size_MHz": 11.3, "highest_NQR_line_MHz": 3.02}, "Zn4": {"Vzz_1e21_V_per_m2": 5.9, "asymmetry": 0.52, "Vzz_axis": "at 70° to its shortest bond (to Ni)", "isotope": "67Zn", "quadrupole_coupling_size_MHz": 17.4, "highest_NQR_line_MHz": 4.98}}}, "structure": {"cell": {"a": 14.576, "b": 4.198, "c": 8.811, "beta": 123.36}, "sites": [["Y", "2a", 0, 0, 0], ["Y", "4i", 0.3037, 0, 0.2984], ["Ni", "4i", 0.114, 0, 0.8286], ["Ni", "4i", 0.3226, 0, 0.6912], ["Zn", "2c", 0, 0, 0.5], ["Zn", "4i", 0.1365, 0, 0.4076], ["Zn", "4i", 0.3223, 0, 0.9757], ["Zn", "4i", 0.4962, 0, 0.716]], "relaxed_in": "r²SCAN", "starting_structure": "a guess, made by putting other elements into a known structure and scaling its cell"}, "ground_state": {"method": "r²SCAN", "program": "our DFT code", "energy_above_hull_meV_per_atom": 36, "magnetic_order": "none"}, "notes_on_the_results": {"notes": ["The gradient at Ni1 and Ni2 is less sure than the known error says. In our repeats of gradients over 0.3 × 10²¹ V/m² that passed our other checks, our DFT code's and VASP's sizes differed by over a quarter at 17 of 48 sites of Ni and 12 of 44 of Ir, against 4% of all others.", "At Y1, Y2, Ni1 and Ni2, a coarser mesh of k-points may change the gradient by up to a quarter, or by 0.04 × 10²¹ V/m² where it is small.", "Where the asymmetry is near 1, Vzz's sign and axis say little."]}, "run_times": {"this_property": ["Our DFT code, r²SCAN single point with electric field gradients, 2 runs (14 atoms): 19 s (400 k-points) and 36 s (882 k-points) on 16 vCPUs (AMD EPYC)."]}}